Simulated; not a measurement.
{"title": "Dissociative adsorption, on bare anatase TiO₂(101): ZrCp(NMe₂)₃ dissociates at its bond to NMe₂", "sort": "dissociative adsorption", "process": "Steps of this sort occur in chemical vapour and atomic layer deposition. These molecules and this surface are one of many combinations that were calculated for comparison, and need not be a working process.", "equation": "ZrCp(NMe₂)₃ → Zr(C₅H₅)(NMe₂)₂* + NMe₂*", "notation": "A star marks what is bound to the surface. Cp is cyclopentadienyl and NMe₂ is dimethylamido.", "surface": "bare anatase TiO₂(101)", "molecules": ["ZrCp(NMe₂)₃, (cyclopentadienyl)tris(dimethylamido)zirconium"], "series": [{"series": "on several surfaces: ZrCp(NMe₂)₃ dissociates at its bond to NMe₂", "what_changes": "the surface", "here": "bare anatase TiO₂(101)"}, {"series": "on bare anatase TiO₂(101): a precursor of Zr dissociates at its bond to NMe₂", "what_changes": "the rest of the precursor", "here": "ZrCp(NMe₂)₃"}], "method": {"slab": "The slab was cut from the bulk crystal, with 4 corrugated layers, of which the lowest is held. Its back is bare and relaxed. The cell has r²SCAN+rVV10's own lattice constants. For this record DFT relaxed all but the 36 held atoms of the slab's 144 (Ti₄₈O₉₆), in a periodic cell of 11.33 by 10.25 Å at 90° (1.16 nm²) that is 32.5 Å high. Any DFT that went into making the slab beforehand, as for its lattice constants, was done in our DFT code, another plane-wave PAW code.", "dft": "Plane-wave PAW DFT in VASP 6.6.1, with a cutoff of 500 eV, the Γ point alone, Gaussian smearing of 0.01 eV and a dipole correction. Each gas is one molecule in a box, at the same cutoff. The PAW datasets are VASP's C_GW_new, H_GW, N_GW_new, O_GW_new, Ti_sv_GW and Zr_sv_GW, whose projectors are applied in real space on slabs. Structures were converged on r²SCAN+rVV10's own forces, to 0.03 eV/Å unless a doubt says otherwise, by our optimiser, in which a learned potential only chooses the next point. Each energy is then a single point from a fresh start, with its total moment held at a whole number. Where a closed shell on a slab had orbitals that polarise easily, or a narrow gap, a start with opposed moments was tried too, and a triplet if that won, if the gap was narrow or, in r²SCAN+rVV10, if one atom had filled and empty levels close together. A molecule with a small gap was tried at other total moments. Other methods began from r²SCAN+rVV10's moments, and on a slab kept an open shell's total. The lowest state is given, and that search can miss a lower one. The values in HSE06-D3(BJ), rev-vdW-DF2 and RPBE are such single points on r²SCAN+rVV10's structures, and not those methods' own minima or saddles. RPBE has no dispersion term, so can put a state that dispersion binds, as it does a large adsorbed molecule, far too high. Short launches in RPBE start each run, seed its spins, and print the charges of r²SCAN+rVV10's orbitals, which they then hold still. Their energies and forces, of which VASP can warn, aren't used.", "search": "Paths were searched with the potential PET-MAD (PET-MAD-S 1.6, learned from r²SCAN without spin), with D3(BJ) added. From 10 choices of reacting atoms it relaxed 271 poses with the bonds half made, tried to climb from 41 of them to saddles, and drove the bonds from 20 other starts, and found 21 paths, repeats included. The choices were of these sorts: with the molecule's Zr brought to an O atom bonded to two Ti, and its N to a Ti atom bonded to five O, across the bond between those; with the molecule's Zr brought to an O atom bonded to two Ti, and its N to a Ti atom bonded to five O; with the molecule's Zr brought to an O atom bonded to three Ti, and its N to a Ti atom bonded to five O, across the bond between those; with the molecule's Zr brought to an O atom bonded to three Ti, and its N to a Ti atom bonded to five O. A second learned potential made 169 further searches for saddles and relaxed 200 poses of the adsorbed gas. 4 of the lowest paths were then tried in DFT. The record gives one that runs downhill from the gas if there is one, and otherwise the lowest, preferring those without side reactions. Each saddle has a negative curvature in DFT, and was followed down on both sides. A lower path, or another reaction altogether, may exist. Any barrier between the gas and the path's start wasn't searched for in DFT.", "zero_point_terms": "They are harmonic, from the vibrations of 17 atoms at and around the reacting bonds, with all the others held. Each is for r²SCAN+rVV10's own states, and needn't suit a method whose value is between others. None is given for a value whose free molecule isn't wholly among those atoms. DFT's are from central differences of 0.03 Å, which soften the turning of an X–H, so that a free H₂'s or HF's reads up to about 200i cm⁻¹. "}, "known_errors": ["This sort of step missed our check against measurements. Against 2 measured activation energies of water's and methanol's sticking on Si(001), with zero-point terms added, r²SCAN+rVV10 was off by 0.45 eV on average (123% of their mean size), and too low in each. On the same structures the error was 0.27 eV (74%) in HSE06-D3(BJ), 0.33 eV (92%) in rev-vdW-DF2, 0.15 eV (40%) in RPBE. An apparent activation energy of sticking is only a rough measure of the saddle's energy from the gas. No precursor was checked. These checks, and any counts of repeated searches, are from calculations in our DFT code, another code. On our DFT code's structures for 81 cases, VASP's barriers and energies differed from that code's by a mean 0.016 eV in r²SCAN+rVV10 (1.4% of their mean size), by 0.009 eV or less in HSE06-D3(BJ) and RPBE (under 1%), and by 0.031 eV in rev-vdW-DF2 (3%). In the 38 quickest of 64 cases that were repeated whole, r²SCAN+rVV10's values differed by a median 0.013 eV (1%). But three of those searches ended with another path or site, and had values up to fourfold, or 1.5 eV, apart.", "In 97 random steps of this kind, searched with one potential, a second search with twice the tries found a path more than 0.1 eV lower, or one with no barrier, in 16, where barriers averaged 0.9 eV. Three slower ones hadn't ended, and neither search can find a mechanism that wasn't among its routes.", "In our DFT code, a finer k-mesh moved barriers and reaction energies by under 0.01 eV on average (under 1%), and by 0.17 eV at most.", "Energies are electronic ones, extrapolated to no smearing, with no zero-point, thermal or entropy terms and no spin–orbit coupling. They hold for this slab and coverage, and the slab's size wasn't varied for this case."], "doubts": ["Some of these results are doubtful; see the notes after them."], "reacting_bonds": {"site_and_mechanism": "with the molecule's Zr brought to an O atom bonded to two Ti, and its N to a Ti atom bonded to five O, across the bond between those", "bonds_to_form": ["Zr145–O139", "N166–Ti133"], "bonds_to_break": ["Zr145–N166"], "bonds_free_to_break_or_stay": ["O139–Ti133"]}, "outcome": "One saddle was found on the path.", "values": [{"quantity": "barrier, for a later part of the step", "definition": "The energy of the saddle less that of the path's start. In RPBE, another of the path's saddles or minima gives a larger value, which is the one given.", "eV": {"r²SCAN+rVV10": 0.17, "HSE06-D3(BJ)": 0.15, "rev-vdW-DF2": 0.13, "RPBE": 0.11}, "agreement": "The slab's 3 methods with dispersion span 0.04 eV, or 24% of r²SCAN+rVV10's value.", "zero_point_term_to_add_eV": {"r²SCAN+rVV10": -0.02}}, {"quantity": "saddle's energy from the gas, for a later part of the step", "definition": "The energy of the saddle less that of the reactants apart. It's negative where the saddle lies below the gas's level.", "eV": {"r²SCAN+rVV10": -1.64, "HSE06-D3(BJ)": -1.91, "rev-vdW-DF2": -1.29, "RPBE": 1.25}, "agreement": "The slab's 3 methods with dispersion agree on the sign, and span 0.62 eV, or 38% of r²SCAN+rVV10's value. RPBE, without dispersion, has the opposite sign to r²SCAN+rVV10."}, {"quantity": "reverse barrier, for a part of the step", "definition": "The energy of the saddle less that of the path's end.", "eV": {"r²SCAN+rVV10": 0.66, "HSE06-D3(BJ)": 0.6, "rev-vdW-DF2": 0.54, "RPBE": -0.09}, "agreement": "The slab's 3 methods with dispersion span 0.12 eV, or 18% of r²SCAN+rVV10's value. RPBE, without dispersion, has the opposite sign to r²SCAN+rVV10.", "zero_point_term_to_add_eV": {"r²SCAN+rVV10": 0.01}}, {"quantity": "largest rise", "definition": "Each method's own largest rise from one state to a later one, between the reactants and the products, among the states that it calculated. In r²SCAN+rVV10 it's from the path's start to the saddle.", "eV": {"r²SCAN+rVV10": 0.17, "HSE06-D3(BJ)": 0.15, "rev-vdW-DF2": 0.13, "RPBE": 1.33}, "agreement": "The slab's 3 methods with dispersion span 0.04 eV, or 24% of r²SCAN+rVV10's value.", "zero_point_term_to_add_eV": {"r²SCAN+rVV10": -0.02}}, {"quantity": "adsorption energy", "definition": "The energy of the adsorbed complex less that of the reactants apart. It's negative where the gas binds, before it reacts. Only places near the reacting sites were searched.", "eV": {"r²SCAN+rVV10": -1.75, "HSE06-D3(BJ)": -1.96, "rev-vdW-DF2": -1.35, "RPBE": 1.14}, "agreement": "The slab's 3 methods with dispersion agree on the sign, and span 0.61 eV, or 35% of r²SCAN+rVV10's value. RPBE, without dispersion, has the opposite sign to r²SCAN+rVV10."}, {"quantity": "reaction energy", "definition": "The energy of the path's end less that of the reactants apart. It's negative where the step releases energy. The product is the minimum in which this path ends, and may not be the lowest.", "eV": {"r²SCAN+rVV10": -2.3, "HSE06-D3(BJ)": -2.5, "rev-vdW-DF2": -1.83, "RPBE": 1.33}, "agreement": "The slab's 3 methods with dispersion agree on the sign, and span 0.67 eV, or 29% of r²SCAN+rVV10's value. RPBE, without dispersion, has the opposite sign to r²SCAN+rVV10."}, {"quantity": "reaction energy to the lowest product found", "definition": "The same equation's energy, to the lowest product of a separate search over sites and conformers, which a learned potential proposed and DFT relaxed. No path to that product was calculated. This case's series take this value. Its route or site, before it relaxed: with the molecule's Zr brought to an O atom bonded to two Ti, and its N to a Ti atom bonded to five O. In it Ti135 is bonded to O141, N157, O131, O129, O122 and O111; O139 is bonded to Ti115, Ti133 and Zr145; N157 is bonded to C156, C158 and Ti135.", "eV": {"r²SCAN+rVV10": -3.81, "HSE06-D3(BJ)": -4.15, "rev-vdW-DF2": -3.26, "RPBE": 0.13}, "agreement": "The slab's 3 methods with dispersion agree on the sign, and span 0.89 eV, or 23% of r²SCAN+rVV10's value. RPBE, without dispersion, has the opposite sign to r²SCAN+rVV10."}], "notes": ["No rate is given, since the barrier or the vibrations that were calculated don't support one.", "HSE06-D3(BJ)'s exact exchange is on VASP's coarser grid (PRECFOCK = Fast). "], "states": {"about": "All of these are r²SCAN+rVV10's, unless a key names another method. An atom's number is its place in the cell, and a bonded neighbour is any atom within about 1.3 times the sum of the covalent radii, which at a saddle can be a mere contact. Energies count from the surface before the step, with any arriving gas far away. An imaginary wavenumber is from DFT's curvature along a direction that the optimiser's model gave, so its size is roughly a lower limit. A slab's gap and edges are those of the whole thin slab at its k-points, surface states and underside included, so they aren't the material's own. Where a molecule has no bound empty level, its LUMO is a state of its box. The dipole is the whole cell's, and is positive where its positive end is on top. Bader's charges are from VASP's smooth valence density, in basins that critic2 found, and in tests lay up to 0.23 e from those of our DFT code (about 6% of Si's, and 10% of H's). Bader's charges are left out where their basins were doubtful, and on a slab with covalent bonds between like atoms, where their signs can mislead. Hirshfeld's are on another scale, and are usually several times smaller. ", "in_order": [{"state": "the surface before the step", "is": "a minimum", "lengths_Å": {"O139–Ti133": 1.82}, "bonded_neighbours_Å": {"Ti133": "O109 1.77, O139 1.82, O127 1.97, O128 1.97, O123 2.03", "O139": "Ti133 1.82, Ti115 1.83"}, "bader_charges_e": {"Ti133": 2.27, "O139": -1.03}, "hirshfeld_charges_e": {"O139": -0.44}, "gap_eV": {"r²SCAN+rVV10": 2.89, "HSE06-D3(BJ)": 4.04}, "band_edges_from_the_vacuum_eV": {"r²SCAN+rVV10": {"highest_filled": -7.86, "lowest_empty": -4.97}, "HSE06-D3(BJ)": {"highest_filled": -8.58, "lowest_empty": -4.55}}, "dipole_e_Å": 0.0}, {"state": "the arriving gas", "is": "a molecule of ZrC₁₁H₂₃N₃", "lengths_Å": {"Zr145–N166": 2.07}, "bonded_neighbours_Å": {"Zr145": "N157 2.06, N175 2.06, N166 2.07, C149 2.54, C150 2.56, C148 2.57, C147 2.59, C146 2.59", "N166": "C165 1.44, C167 1.45, Zr145 2.07"}, "hirshfeld_charges_e": {"N166": -0.27}, "homo_lumo_gap_eV": {"r²SCAN+rVV10": 3.53, "HSE06-D3(BJ)": 4.4}}, {"state": "the adsorbed complex", "is": "a minimum off the path, the lowest that was found with the gas whole and none of the step's bonds parted, which may lie at another site", "energy_eV": -1.75, "lengths_Å": {"Zr145–N166": 2.38, "N166–Ti133": 2.12, "Zr145–O139": 2.33}, "bonded_neighbours_Å": {"Ti133": "O139 1.96, O128 1.96, O127 1.98, O109 1.99, O123 1.99, N166 2.12", "O139": "Ti115 1.88, Ti133 1.96, Zr145 2.33", "Zr145": "N175 2.09, N157 2.10, N166 2.38, O139 2.33, C148 2.53, C147 2.54, C149 2.54, C146 2.55, C150 2.55", "N166": "C167 1.47, C165 1.48, Ti133 2.12, Zr145 2.38"}, "hirshfeld_charges_e": {"O139": -0.46, "N166": -0.25}, "gap_eV": {"r²SCAN+rVV10": 0.41, "HSE06-D3(BJ)": 1.29}, "dipole_e_Å": 0.53}, {"state": "the path's start", "is": "a minimum", "energy_eV": -1.81, "lengths_Å": {"Zr145–O139": 2.19, "N166–Ti133": 2.01, "Zr145–N166": 2.72, "O139–Ti133": 1.98}, "bonded_neighbours_Å": {"Ti133": "O128 1.96, O139 1.98, O123 1.99, O127 2.00, O109 2.05, N166 2.01", "O139": "Ti115 1.92, Ti133 1.98, Zr145 2.19", "Zr145": "N157 2.03, N175 2.08, N166 2.72, O139 2.19, C149 2.53, C150 2.54, C146 2.56, C148 2.57, C147 2.59, C156 2.83", "N166": "C165 1.46, C167 1.47, Ti133 2.01, Zr145 2.72"}, "hirshfeld_charges_e": {"O139": -0.47, "N166": -0.24}, "gap_eV": {"r²SCAN+rVV10": 0.64, "HSE06-D3(BJ)": 1.52}, "dipole_e_Å": 0.62}, {"state": "the saddle", "is": "a saddle", "energy_eV": -1.64, "lengths_Å": {"Zr145–O139": 2.16, "N166–Ti133": 1.95, "Zr145–N166": 3.12, "O139–Ti133": 1.98}, "angles_deg": {"N166–Zr145–O139": 62, "Ti133–O139–Zr145": 118, "Zr145–N166–Ti133": 86, "O139–Ti133–N166": 93}, "bonded_neighbours_Å": {"Ti133": "N166 1.95, O128 1.95, O139 1.98, O127 1.99, O123 2.04, O109 2.15", "O139": "Ti115 1.94, Ti133 1.98, Zr145 2.16", "Zr145": "N157 2.03, N175 2.07, O139 2.16, C149 2.53, C150 2.53, C146 2.56, C148 2.57, C147 2.58, C156 2.78", "N166": "C167 1.46, C165 1.46, Ti133 1.95"}, "hirshfeld_charges_e": {"O139": -0.49, "N166": -0.22}, "gap_eV": {"r²SCAN+rVV10": 1.1, "HSE06-D3(BJ)": 2.0}, "dipole_e_Å": 0.77, "other_bonds_since_the_reactants": "O109–Ti133 lengthened by over a fifth"}, {"state": "the path's end", "is": "a minimum", "energy_eV": -2.3, "lengths_Å": {"Zr145–O139": 2.06, "N166–Ti133": 1.91, "Zr145–N166": 3.89, "O139–Ti133": 2.02}, "bonded_neighbours_Å": {"Ti133": "N166 1.91, O127 1.94, O123 2.01, O139 2.02, O128 2.04, O109 2.11", "O139": "Ti115 1.97, Ti133 2.02, Zr145 2.06", "Zr145": "N157 2.05, N175 2.29, O139 2.06, O129 2.48, C146 2.53, C147 2.55, C150 2.59, C148 2.63, C149 2.65", "N166": "C165 1.44, C167 1.44, Ti133 1.91"}, "hirshfeld_charges_e": {"O139": -0.47, "N166": -0.21}, "gap_eV": {"r²SCAN+rVV10": 1.33, "HSE06-D3(BJ)": 2.26}, "dipole_e_Å": 0.81, "other_bonds_since_the_reactants": "O129–Zr145 and Ti138–N175 formed"}]}, "structures": {"about": "Positions in Å of the reacting groups and the atoms that hold them, with the vacuum along +z. The slab is periodic in its plane, so two bonded atoms may be printed a cell apart. The minima and saddles are r²SCAN+rVV10's.", "the path's start": "O109 1.87 2.04 16.61; Ti115 1.90 3.78 17.42; O123 1.89 -0.88 17.43; O127 -0.06 0.58 17.97; O128 3.80 0.51 18.25; O129 1.90 5.71 18.12; Ti133 1.89 0.91 18.31; Ti138 0.02 6.18 17.90; O139 2.02 2.74 19.03; Zr145 2.27 2.74 21.21; C146 3.10 1.08 22.98; C147 3.14 2.35 23.62; C148 4.11 3.13 22.97; C149 4.67 2.36 21.92; C150 4.06 1.09 21.94; H151 2.46 0.26 23.26; H152 2.53 2.68 24.44; H153 4.36 4.16 23.21; H154 5.43 2.68 21.22; H155 4.29 0.27 21.29; C156 -0.41 3.64 21.36; N157 0.52 2.89 22.21; C158 -0.12 2.51 23.44; H159 -1.33 3.08 21.17; H160 -0.67 4.61 21.80; H161 0.04 3.84 20.37; H162 -1.07 1.98 23.24; H163 -0.38 3.39 24.05; H164 0.52 1.85 24.03; C165 0.06 0.32 20.69; N166 1.44 0.36 20.20; C167 2.08 -0.91 20.59; H168 -0.46 -0.55 20.29; H169 0.06 0.24 21.78; H170 -0.48 1.23 20.42; H171 2.05 -1.02 21.68; H172 1.55 -1.76 20.15; H173 3.11 -0.96 20.27; C174 3.78 5.23 20.61; N175 2.54 4.80 21.20; C176 2.08 5.76 22.17; H177 4.60 5.36 21.35; H178 3.68 6.23 20.16; H179 4.15 4.50 19.88; H180 2.86 5.99 22.93; H181 1.81 6.72 21.70; H182 1.21 5.38 22.71", "the saddle": "O109 1.89 2.03 16.60; Ti115 1.88 3.76 17.39; O123 1.90 -0.87 17.39; O127 -0.03 0.54 18.13; O128 3.81 0.52 18.23; O129 1.89 5.71 17.98; Ti133 1.90 0.89 18.42; Ti138 0.00 6.16 17.88; O139 1.91 2.76 19.06; Zr145 1.99 3.13 21.18; C146 3.38 1.85 22.90; C147 3.17 3.12 23.48; C148 3.84 4.07 22.69; C149 4.46 3.40 21.61; C150 4.19 2.02 21.75; H151 2.99 0.92 23.28; H152 2.58 3.34 24.36; H153 3.87 5.14 22.87; H154 5.06 3.83 20.82; H155 4.54 1.24 21.09; C156 -0.76 2.88 21.49; N157 0.40 2.60 22.32; C158 0.02 2.12 23.62; H159 -1.40 1.99 21.37; H160 -1.39 3.68 21.90; H161 -0.47 3.19 20.48; H162 -0.65 1.26 23.55; H163 -0.52 2.90 24.19; H164 0.90 1.83 24.20; C165 0.48 -0.14 20.87; N166 1.75 0.17 20.22; C167 2.77 -0.68 20.83; H168 0.19 -1.17 20.65; H169 0.57 -0.03 21.96; H170 -0.31 0.52 20.53; H171 2.84 -0.48 21.91; H172 2.49 -1.72 20.71; H173 3.74 -0.55 20.37; C174 2.54 6.03 20.74; N175 1.50 5.14 21.19; C176 0.59 5.87 22.05; H177 3.05 6.55 21.57; H178 2.15 6.79 20.06; H179 3.34 5.47 20.21; H180 1.13 6.35 22.88; H181 0.08 6.68 21.50; H182 -0.16 5.21 22.48", "the path's end": "O109 1.86 2.10 16.57; Ti115 1.88 3.84 17.26; O123 1.86 -0.82 17.46; O127 -0.05 0.60 18.25; O128 3.83 0.64 17.98; O129 1.91 5.62 18.49; Ti133 1.85 0.98 18.36; Ti138 -0.05 6.17 18.24; O139 1.94 2.90 18.99; Zr145 1.73 4.24 20.54; C146 3.50 3.85 22.30; C147 2.79 5.00 22.73; C148 3.11 6.06 21.86; C149 4.00 5.56 20.89; C150 4.25 4.20 21.16; H151 3.47 2.88 22.76; H152 2.13 5.07 23.58; H153 2.78 7.08 21.94; H154 4.55 6.18 20.19; H155 4.90 3.55 20.58; C156 -0.24 2.20 21.14; N157 0.81 2.94 21.83; C158 0.86 2.49 23.20; H159 -0.02 1.13 21.15; H160 -1.22 2.37 21.60; H161 -0.32 2.50 20.09; H162 1.10 1.42 23.25; H163 -0.12 2.62 23.69; H164 1.59 3.04 23.80; C165 1.65 -0.74 20.74; N166 2.26 0.41 20.13; C167 3.51 0.73 20.78; H168 2.24 -1.64 20.52; H169 1.59 -0.63 21.83; H170 0.64 -0.91 20.35; H171 3.36 0.84 21.87; H172 4.25 -0.07 20.63; H173 3.92 1.66 20.39; C174 0.08 6.72 21.27; N175 -0.13 5.56 20.39; C176 -1.43 5.01 20.84; H177 0.16 6.41 22.32; H178 -0.76 7.42 21.18; H179 0.98 7.25 20.98; H180 -1.37 4.72 21.90; H181 -2.20 5.78 20.74; H182 -1.73 4.14 20.26"}, "notes_on_the_results": {"doubts": ["Off the path, the search met a minimum at -2.18 eV in r²SCAN+rVV10, in which bonds have already changed (Zr145–N166 parted). So there may be an easier way, and no value counts from it.", "At the path's start Zr145–N166 parted already. No saddle was located for that, and one may lie higher.", "Another proposed path, which might be lower, came to nothing in DFT. A self-consistent calculation didn't converge.", "In the saddle the molecule comes within 1.9 Å of its periodic image, so the values are those of a crowded layer.", "At the saddle none of the step's own bonds is clearly forming or breaking: each is either well beyond a bond's length or little changed by the unstable mode, in which H172 moves most. So it's either a very loose saddle or that of another motion on the way, such as a group's turning. Values that rest on it are this path's, and a better path may lie lower."]}, "run_times": ["search for the step's paths with the learned potential PET-MAD and D3(BJ) (182 atoms): 17,546 s on 16 vCPUs (AMD EPYC).", "first guesses at the step's saddles with the learned potential PET-MAD and D3(BJ) (182 atoms): 880 s on 16 vCPUs (AMD EPYC).", "searches for saddles and their ends with a learned potential, and not DFT, 3 runs (182 atoms): 41 to 339 s each on one shared H100.", "turning groups about their bonds, with no energies: 4 s on 4 vCPUs (AMD EPYC).", "relaxations with a learned potential, and not DFT, 2 runs (182 atoms): 54 to 83 s each on one shared H100.", "checks of the proposed structures with the learned potential PET-MAD and D3(BJ), 2 runs (182 atoms): 45 to 538 s each on 8 vCPUs (Intel Xeon).", "r²SCAN+rVV10 relaxation in VASP, with the learned potential PET-MAD choosing the steps, 9 runs (144 to 182 atoms): 972 to 15,130 s each on 32 vCPUs (AMD EPYC, Intel Xeon).", "r²SCAN+rVV10 single point in VASP, after a rough start in RPBE, 10 runs (144 to 182 atoms): 500 to 836 s each on 32 vCPUs (AMD EPYC).", "r²SCAN+rVV10 relaxation of a molecule in VASP, with the learned potential PET-MAD choosing the steps (38 atoms): 7,371 s on 8 vCPUs (AMD EPYC).", "r²SCAN+rVV10 single point of a molecule in VASP, after a rough start in RPBE (38 atoms): 774 s on 8 vCPUs (AMD EPYC).", "r²SCAN+rVV10 search for saddles and their ends in VASP, with the learned potential PET-MAD choosing the steps (182 atoms): 87,685 s on 32 vCPUs (AMD EPYC).", "search for the lowest product with the learned potential PET-MAD and D3(BJ) (182 atoms): 997 s on 16 vCPUs (Intel Xeon).", "rev-vdW-DF2 single point in VASP, after a rough start in RPBE, 6 runs (144 to 182 atoms): 387 to 6,468 s each on 16 vCPUs (AMD EPYC).", "RPBE single point in VASP, after a rough start in RPBE, 6 runs (144 to 182 atoms): 540 to 9,085 s each on 16 vCPUs (AMD EPYC, Intel Xeon).", "HSE06-D3(BJ) single point in VASP, after a rough start in RPBE, 6 runs (144 to 182 atoms): 2,440 to 3,881 s each on 32 vCPUs (AMD EPYC, Intel Xeon).", "rev-vdW-DF2 single point of a molecule in VASP, after a rough start in RPBE (38 atoms): 1,872 s on 8 vCPUs (Intel Xeon).", "RPBE single point of a molecule in VASP, after a rough start in RPBE (38 atoms): 665 s on 8 vCPUs (AMD EPYC).", "HSE06-D3(BJ) single point of a molecule in VASP, after a rough start in RPBE (38 atoms): 279 s on 8 vCPUs (AMD EPYC).", "r²SCAN+rVV10 force constants by finite differences in VASP, 5 runs (144 to 182 atoms): 9,823 to 22,286 s each on 32 vCPUs (AMD EPYC, Intel Xeon).", "r²SCAN+rVV10 force constants by finite differences in VASP (38 atoms): 10,396 s on 8 vCPUs (AMD EPYC)."]}